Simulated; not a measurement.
{"series": "Nb adatoms on Ta(110), with a pseudomorphic cap beneath them", "what_changes": "the cap", "about": "These values are gathered from the members' own records, and the series may have further members that aren't given here. A pair of members is compared in the methods that have both. The methods disagree on it if two put it in opposite orders, each by more than any stated margin, and it's otherwise too close to tell if one is within that margin. Signs are counted likewise. A percentage is null where the mean size is within the margin. Agreement between methods doesn't show that they're right.", "quantities": [{"quantity": "barrier for hopping, in the easiest direction, in eV", "methods_and_checks": [{"for": ["none"], "about": "Plane-wave PAW in the DFT code. Sites and paths were searched on a learned potential that was corrected to each member's first method, and were converged in every semilocal one, while any hybrid's values are single points. A barrier for hopping is the highest saddle on the lowest route that was found from the adatom's lowest site to a copy of it, less that site's energy. On flat faces, mostly of metals, r²SCAN+rVV10's barriers have a median error of 26% against 87 measurements, which misses our mark of 20%."}, {"for": ["1 Nb layer", "2 Nb layers"], "about": "Plane-wave PAW in the DFT code. Sites and paths were searched on a learned potential that was corrected to each member's first method, and were converged in every semilocal one, while any hybrid's values are single points. A barrier for hopping is the highest saddle on the lowest route that was found from the adatom's lowest site to a copy of it, less that site's energy. On flat faces, mostly of metals, r²SCAN+rVV10's barriers have a median error of 26% against 87 measurements, which misses our mark of 20%. No strained, capped, alloyed or partly covered metal was among them."}], "members": [{"member": "none", "note": "Its own record lists a doubt.", "r²SCAN+rVV10": 0.414, "PBEsol": 0.443, "RPBE": 0.455}, {"member": "1 Nb layer", "note": "Its own record lists a doubt.", "r²SCAN+rVV10": 0.288, "PBEsol": 0.292, "RPBE": 0.277}, {"member": "2 Nb layers", "note": "Its own record lists a doubt.", "r²SCAN+rVV10": 0.237, "PBEsol": 0.26, "RPBE": 0.233}], "agreement": {"margin": 0.02, "all methods": {"on_each_member's_sign": {"agree": 3, "disagree": 0}, "on_each_pair's_order": {"agree": 3, "disagree": 0}}, "PBEsol against r²SCAN+rVV10": {"on_each_member's_sign": {"agree": 3, "disagree": 0}, "on_each_pair's_order": {"agree": 3, "disagree": 0}, "mean_difference": 0.0187, "mean_absolute_difference_as_percent_of_the_mean_size": 6.0, "mean_absolute_difference_in_changes_between_members_as_percent_of_their_mean_size": 14.1}, "RPBE against r²SCAN+rVV10": {"on_each_member's_sign": {"agree": 3, "disagree": 0}, "on_each_pair's_order": {"agree": 3, "disagree": 0}, "mean_difference": 0.00867, "mean_absolute_difference_as_percent_of_the_mean_size": 6.0, "mean_absolute_difference_in_changes_between_members_as_percent_of_their_mean_size": 29.4}}}, {"quantity": "adsorption energy, in eV", "methods_and_checks": ["Plane-wave PAW in the DFT code. Sites and paths were searched on a learned potential that was corrected to each member's first method, and were converged in every semilocal one, while any hybrid's values are single points. An adsorption energy is from the clean slab and the free atom, and is negative where the atom binds. Against 26 measured adsorption energies of metal atoms, nearly all on metals, r²SCAN+rVV10's median error is 26% (0.53 eV; always guessing the measured median gives 15%), and it binds too strongly in 21. That misses our mark of 10%."], "members": [{"member": "none", "note": "Its own record lists a doubt.", "r²SCAN+rVV10": -5.845, "PBEsol": -6.549, "RPBE": -5.47}, {"member": "1 Nb layer", "note": "Its own record lists a doubt.", "r²SCAN+rVV10": -5.281, "PBEsol": -6.117, "RPBE": -5.02}, {"member": "2 Nb layers", "note": "Its own record lists a doubt.", "r²SCAN+rVV10": -5.273, "PBEsol": -6.125, "RPBE": -4.99}], "agreement": {"margin": 0.02, "all methods": {"on_each_member's_sign": {"agree": 3, "disagree": 0}, "on_each_pair's_order": {"agree": 2, "disagree": 0, "too_close_to_tell": 1}}, "PBEsol against r²SCAN+rVV10": {"on_each_member's_sign": {"agree": 3, "disagree": 0}, "on_each_pair's_order": {"agree": 2, "disagree": 0, "too_close_to_tell": 1}, "mean_difference": -0.797, "mean_absolute_difference_as_percent_of_the_mean_size": 14.6, "mean_absolute_difference_in_changes_between_members_as_percent_of_their_mean_size": 25.9}, "RPBE against r²SCAN+rVV10": {"on_each_member's_sign": {"agree": 3, "disagree": 0}, "on_each_pair's_order": {"agree": 2, "disagree": 0, "too_close_to_tell": 1}, "mean_difference": 0.306, "mean_absolute_difference_as_percent_of_the_mean_size": 5.6, "mean_absolute_difference_in_changes_between_members_as_percent_of_their_mean_size": 19.9}}}]}